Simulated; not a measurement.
{"formula": "AgRhIrO6", "space_group": "P-31c", "property": "magnetic ground state among collinear orders", "method": {"name": "r²SCAN", "program": "The DFT code, and the DFT code for spin–orbit coupling, in r²SCAN's locally collinear form", "known_error": "On oxides and halides that come out as metals without a U in our tests, it told rightly whether a magnet has a net moment or is an antiferromagnet in 25 of 44, and gave moments to 32 of 38 that have no magnetic order. Its competing phases and elements may have used any of our builds. Put on one zero, their energies agreed within 0.13 meV per atom in nine of ten, but about one magnetic run in fifty ended in another state."}, "notes": ["The moments are spins alone, and a site's is that within a sphere whose radius is about 0.4 of its atom's shortest bond. That holds only a third to three quarters of a 4d or 5d ion's spin.", "The values with spin–orbit coupling rest on a further run, with no atom moved and the spins started along c. All the others leave it out.", "Without a U, r²SCAN can turn an insulating oxide or halide with moments into a metal.", "The magnetic orders were compared without spin–orbit coupling, which is strong on Rh and Ir, and can change which is lowest.", "r²SCAN can give a metal moments that are too large, or that the real one lacks, and can choose the wrong order."], "caution": "Some of these results are doubtful; see the notes after them.", "structure": {"cell": {"a": 5.181, "c": 9.126}, "sites": [["Ag", "2b", 0, 0, 0], ["Rh", "2c", "1/3", "2/3", 0.25], ["Ir", "2d", "2/3", "1/3", 0.25], ["O", "12i", 0.005, 0.375, 0.635]], "relaxed_in": "r²SCAN", "starting_structure": "a calculated one from the Alexandria database"}, "values": {"magnetic_order": "antiferromagnetic", "kind_of_order_is_decided_in_this_method": true, "net_moment_μB_per_formula_unit": 0.0, "site_moments_μB": {"Rh": [0.42, -0.42], "Ir": [0.57, -0.57], "O": [0.21, -0.21, 0.0]}, "with_spin_orbit": {"sizes_of_spin_moments_μB": {"Rh": 0.41, "Ir": 0.49, "O": {"from": 0.02, "to": 0.2}}}, "without_it_on_the_same_k_points": {"sizes_of_spin_moments_μB": {"Rh": 0.42, "Ir": 0.58, "O": {"from": 0.0, "to": 0.22}}}, "list_of_orders": [{"order": "the ground state's order (spins opposed in 1/3 of the Ir–Rh pairs at 2.99 Å and none at 4.54 Å)", "energy_meV_per_magnetic_atom": -4.6}, {"order": "parallel spins", "energy_meV_per_magnetic_atom": 0}, {"order": "spins opposed in none of the Ir–Rh pairs at 2.99 Å and half at 4.54 Å", "energy_meV_per_magnetic_atom": 4.8}, {"order": "spins opposed in none of the Ir–Rh pairs at 2.99 Å and all at 4.54 Å (0.3 μB on Rh)", "energy_meV_per_magnetic_atom": 7.4}]}, "ground_state": {"method": "r²SCAN", "program": "The DFT code, and the DFT code for spin–orbit coupling, in r²SCAN's locally collinear form", "energy_above_hull_meV_per_atom": 83}, "notes_on_the_results": {"notes": ["By their coarse meshes of k-points, the list's energies can be several meV off.", "Spins are opposed in 1/3 of the Ir–Rh pairs at 2.99 Å. The spins form (100) layers 1.5 to 3.0 Å apart, two up and two down.", "This is the lowest state found from 16 collinear starts. The list's distances and energies, per Rh or Ir atom, are from rougher runs with fewer k-points, on the structure relaxed from parallel spins. With the two compared states relaxed and with the full k-points, this state lies 7.2 meV per Rh or Ir atom below parallel spins. The list leaves out further states, from +9.0 up.", "In its magnetic order, a distortion strains the crystal by up to 1.2% and shifts atoms by up to 0.04 Å, which is averaged out in the structure that is given.", "The spins' common axis was held where it started, and another may be lower in energy.", "With spin–orbit coupling, Ir's spin density can point many ways within each atom, and r²SCAN has no unique form for that. The run with it takes the locally collinear form, which follows the spin's direction at each point. The gap and Ir's spin can depend strongly on that choice, and on the code. The projected form, which is the DFT code's default and takes only the spin along one axis, tends to give narrower gaps, and the multicollinear form wider ones. None is known to be the most accurate.", "The integral of the spin density's size, whatever its direction, is 2.19 μB per formula unit with the coupling and 2.43 without it."]}}